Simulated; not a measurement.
{"series": "Fluorite oxides with 2 Sn on cation sites, in a cell of 32 formula units, as a (111) film at 0% strain", "what_changes": "the host", "about": "These values are gathered from the members' own records, and the series may have further members that aren't given here. A pair of members is compared in the methods that have both. The methods disagree on it if two put it in opposite orders, each by more than any stated margin, and it's otherwise too close to tell if one is within that margin. Signs are counted likewise. A percentage is null where the mean size is within the margin. Agreement between methods doesn't show that they're right.", "quantities": [{"quantity": "the monoclinic (P2₁/c) phase's energy over that of the polar phase in the film's named orientation, in meV per formula unit", "methods_and_checks": ["DFT, from structures that the learned potential PET-MAD proposed. Each semilocal functional has its own relaxations, and any other method is a single point on those of r²SCAN+rVV10. A film is a bulk cell, strained from its own composition's stress-free polar phase. This phase takes its lowest orientation on that plane in r²SCAN+rVV10, while the polar one that it's set against isn't turned. The other methods mostly keep that orientation, which needn't be their lowest. The nearest checks against measurements follow, for r²SCAN+rVV10. The tetragonal phase's energy over the monoclinic's at 0 K, against the heats of that change in hot HfO2 and ZrO2: 28% too high on 2 values (mark 30%); the change is 98% off. This missed our marks. Whether the dopants with which one lab found a high remanent polarisation (Y, La, Sr, Ba, Nd, Sm and Er) favour polar over monoclinic HfO2, at 6.25%, more than those with a low one (Al, Ga, In, Mg, Co and Ni): 42 of 42 pairs go the right way. This met our marks. The order within either group wasn't tested. Which way HfO2's phases move with more Y, Sr, Ba, Mg or Ce, against experiment: 5 of 6 go the right way. This met our marks. The wrong one is Mg's."], "members": [{"member": "Hf0.5Zr0.5O2", "note": "A cell that was begun as the Pbcn phase ended nearest to the monoclinic one, 2.1 meV per formula unit lower in r²SCAN+rVV10, and isn't counted. Its own record lists a doubt. The cell that is listed as the monoclinic phase is strongly distorted, and lies 32% of the way to the tetragonal phase.", "r²SCAN": 11.8, "PBEsol": 24.0, "LDA": 46.4, "HSE06": -3.0}, {"member": "HfO2", "note": "Its own record lists a doubt. The cell that is listed as the monoclinic phase is strongly distorted, and lies 25% of the way to the polar phase.", "r²SCAN": 8.6, "PBEsol": 22.4, "LDA": 45.3, "HSE06": -6.9}, {"member": "ZrO2", "note": "Its own record lists a doubt. The cell that is listed as the monoclinic phase is strongly distorted, and lies 37% of the way to the tetragonal phase.", "r²SCAN": 12.6, "PBEsol": 23.8, "LDA": 45.3, "HSE06": 0.0}]}, {"quantity": "the tetragonal (P4₂/nmc) phase's energy over that of the polar phase in the film's named orientation, in meV per formula unit", "methods_and_checks": ["DFT, from structures that the learned potential PET-MAD proposed. Each semilocal functional has its own relaxations, and any other method is a single point on those of r²SCAN+rVV10. A film is a bulk cell, strained from its own composition's stress-free polar phase. This phase takes its lowest orientation on that plane in r²SCAN+rVV10, while the polar one that it's set against isn't turned. The other methods mostly keep that orientation, which needn't be their lowest. The nearest checks against measurements follow, for r²SCAN+rVV10. The tetragonal phase's energy over the monoclinic's at 0 K, against the heats of that change in hot HfO2 and ZrO2: 28% too high on 2 values (mark 30%); the change is 98% off. This missed our marks. Whether the dopants with which one lab found a high remanent polarisation (Y, La, Sr, Ba, Nd, Sm and Er) favour polar over monoclinic HfO2, at 6.25%, more than those with a low one (Al, Ga, In, Mg, Co and Ni): 42 of 42 pairs go the right way. This met our marks. The order within either group wasn't tested. Which way HfO2's phases move with more Y, Sr, Ba, Mg or Ce, against experiment: 5 of 6 go the right way. This met our marks. The wrong one is Mg's."], "members": [{"member": "Hf0.5Zr0.5O2", "r²SCAN+rVV10": 50.8, "r²SCAN": 50.3, "PBEsol": 47.2, "LDA": 38.7, "HSE06": 48.3}, {"member": "HfO2", "r²SCAN+rVV10": 72.9, "r²SCAN": 70.0, "PBEsol": 66.9, "LDA": 65.6, "HSE06": 63.7}, {"member": "ZrO2", "r²SCAN+rVV10": 26.1, "r²SCAN": 28.3, "PBEsol": 24.7, "LDA": 11.6, "HSE06": 28.8}], "agreement": {"margin": 2.0, "all methods": {"on_each_member's_sign": {"agree": 3, "disagree": 0}, "on_each_pair's_order": {"agree": 3, "disagree": 0}}, "r²SCAN against r²SCAN+rVV10": {"on_each_member's_sign": {"agree": 3, "disagree": 0}, "on_each_pair's_order": {"agree": 3, "disagree": 0}, "mean_difference": -0.4, "mean_absolute_difference_as_percent_of_the_mean_size": 3.7, "mean_absolute_difference_in_changes_between_members_as_percent_of_their_mean_size": 10.9}, "PBEsol against r²SCAN+rVV10": {"on_each_member's_sign": {"agree": 3, "disagree": 0}, "on_each_pair's_order": {"agree": 3, "disagree": 0}, "mean_difference": -3.67, "mean_absolute_difference_as_percent_of_the_mean_size": 7.3, "mean_absolute_difference_in_changes_between_members_as_percent_of_their_mean_size": 9.8}, "LDA against r²SCAN+rVV10": {"on_each_member's_sign": {"agree": 3, "disagree": 0}, "on_each_pair's_order": {"agree": 3, "disagree": 0}, "mean_difference": -11.3, "mean_absolute_difference_as_percent_of_the_mean_size": 22.6, "mean_absolute_difference_in_changes_between_members_as_percent_of_their_mean_size": 15.4}, "HSE06 against r²SCAN+rVV10": {"on_each_member's_sign": {"agree": 3, "disagree": 0}, "on_each_pair's_order": {"agree": 3, "disagree": 0}, "mean_difference": -3.0, "mean_absolute_difference_as_percent_of_the_mean_size": 9.6, "mean_absolute_difference_in_changes_between_members_as_percent_of_their_mean_size": 25.4}}}, {"quantity": "the best-oriented polar phase's energy over that of the polar phase in the film's named orientation, in meV per formula unit", "methods_and_checks": ["DFT, from structures that the learned potential PET-MAD proposed. Each semilocal functional has its own relaxations, and any other method is a single point on those of r²SCAN+rVV10. A film is a bulk cell, strained from its own composition's stress-free polar phase. This phase takes its lowest orientation on that plane in r²SCAN+rVV10, while the polar one that it's set against isn't turned. The other methods mostly keep that orientation, which needn't be their lowest. The nearest checks against measurements follow, for r²SCAN+rVV10. The tetragonal phase's energy over the monoclinic's at 0 K, against the heats of that change in hot HfO2 and ZrO2: 28% too high on 2 values (mark 30%); the change is 98% off. This missed our marks. Whether the dopants with which one lab found a high remanent polarisation (Y, La, Sr, Ba, Nd, Sm and Er) favour polar over monoclinic HfO2, at 6.25%, more than those with a low one (Al, Ga, In, Mg, Co and Ni): 42 of 42 pairs go the right way. This met our marks. The order within either group wasn't tested. Which way HfO2's phases move with more Y, Sr, Ba, Mg or Ce, against experiment: 5 of 6 go the right way. This met our marks. The wrong one is Mg's."], "members": [{"member": "Hf0.5Zr0.5O2", "r²SCAN+rVV10": 0.0, "r²SCAN": 0.0, "PBEsol": 0.0, "LDA": 0.0, "HSE06": 0.0}, {"member": "HfO2", "r²SCAN+rVV10": 0.0, "r²SCAN": 0.0, "PBEsol": 0.0, "LDA": 0.0, "HSE06": 0.0}, {"member": "ZrO2", "r²SCAN+rVV10": 0.0, "r²SCAN": 0.0, "PBEsol": 0.0, "LDA": 0.0, "HSE06": 0.0}], "agreement": {"margin": 2.0, "all methods": {"on_each_member's_sign": {"agree": 0, "disagree": 0, "too_close_to_tell": 3}, "on_each_pair's_order": {"agree": 0, "disagree": 0, "too_close_to_tell": 3}}, "r²SCAN against r²SCAN+rVV10": {"on_each_member's_sign": {"agree": 0, "disagree": 0, "too_close_to_tell": 3}, "on_each_pair's_order": {"agree": 0, "disagree": 0, "too_close_to_tell": 3}, "mean_difference": 0.0, "mean_absolute_difference_as_percent_of_the_mean_size": null, "mean_absolute_difference_in_changes_between_members_as_percent_of_their_mean_size": null}, "PBEsol against r²SCAN+rVV10": {"on_each_member's_sign": {"agree": 0, "disagree": 0, "too_close_to_tell": 3}, "on_each_pair's_order": {"agree": 0, "disagree": 0, "too_close_to_tell": 3}, "mean_difference": 0.0, "mean_absolute_difference_as_percent_of_the_mean_size": null, "mean_absolute_difference_in_changes_between_members_as_percent_of_their_mean_size": null}, "LDA against r²SCAN+rVV10": {"on_each_member's_sign": {"agree": 0, "disagree": 0, "too_close_to_tell": 3}, "on_each_pair's_order": {"agree": 0, "disagree": 0, "too_close_to_tell": 3}, "mean_difference": 0.0, "mean_absolute_difference_as_percent_of_the_mean_size": null, "mean_absolute_difference_in_changes_between_members_as_percent_of_their_mean_size": null}, "HSE06 against r²SCAN+rVV10": {"on_each_member's_sign": {"agree": 0, "disagree": 0, "too_close_to_tell": 3}, "on_each_pair's_order": {"agree": 0, "disagree": 0, "too_close_to_tell": 3}, "mean_difference": 0.0, "mean_absolute_difference_as_percent_of_the_mean_size": null, "mean_absolute_difference_in_changes_between_members_as_percent_of_their_mean_size": null}}}, {"quantity": "the polar phase's gap, in eV", "methods_and_checks": ["DFT, from structures that the learned potential PET-MAD proposed. Each semilocal functional has its own relaxations, and any other method is a single point on those of r²SCAN+rVV10. A film is a bulk cell, strained from its own composition's stress-free polar phase. The gap counts a defect's level. The nearest checks against measurements follow. The HSE06 gap, against a film of Hf0.5Zr0.5O2: 6% too high on 1 value (mark 10%). This met our marks."], "members": [{"member": "Hf0.5Zr0.5O2", "r²SCAN+rVV10": 4.32, "r²SCAN": 4.3, "PBEsol": 3.64, "LDA": 3.7, "HSE06": 5.42}, {"member": "HfO2", "r²SCAN+rVV10": 4.47, "r²SCAN": 4.46, "PBEsol": 3.76, "LDA": 3.82, "HSE06": 5.58}, {"member": "ZrO2", "r²SCAN+rVV10": 4.21, "r²SCAN": 4.21, "PBEsol": 3.56, "LDA": 3.61, "HSE06": 5.3}], "agreement": {"margin": 0.03, "all methods": {"on_each_member's_sign": {"agree": 3, "disagree": 0}, "on_each_pair's_order": {"agree": 3, "disagree": 0}}, "r²SCAN against r²SCAN+rVV10": {"on_each_member's_sign": {"agree": 3, "disagree": 0}, "on_each_pair's_order": {"agree": 3, "disagree": 0}, "mean_difference": -0.01, "mean_absolute_difference_as_percent_of_the_mean_size": 0.2, "mean_absolute_difference_in_changes_between_members_as_percent_of_their_mean_size": 7.7}, "PBEsol against r²SCAN+rVV10": {"on_each_member's_sign": {"agree": 3, "disagree": 0}, "on_each_pair's_order": {"agree": 3, "disagree": 0}, "mean_difference": -0.68, "mean_absolute_difference_as_percent_of_the_mean_size": 15.7, "mean_absolute_difference_in_changes_between_members_as_percent_of_their_mean_size": 23.1}, "LDA against r²SCAN+rVV10": {"on_each_member's_sign": {"agree": 3, "disagree": 0}, "on_each_pair's_order": {"agree": 3, "disagree": 0}, "mean_difference": -0.623, "mean_absolute_difference_as_percent_of_the_mean_size": 14.4, "mean_absolute_difference_in_changes_between_members_as_percent_of_their_mean_size": 19.2}, "HSE06 against r²SCAN+rVV10": {"on_each_member's_sign": {"agree": 3, "disagree": 0}, "on_each_pair's_order": {"agree": 3, "disagree": 0}, "mean_difference": 1.1, "mean_absolute_difference_as_percent_of_the_mean_size": 25.4, "mean_absolute_difference_in_changes_between_members_as_percent_of_their_mean_size": 7.7}}}, {"quantity": "the barrier to uniform reversal by the tetragonal structure, in meV per formula unit", "methods_and_checks": ["DFT, from structures that the learned potential PET-MAD proposed. Each semilocal functional has its own relaxations, and any other method is a single point on those of r²SCAN+rVV10. A film is a bulk cell, strained from its own composition's stress-free polar phase. A barrier is its top over the starting state, so it leaves out the larger climb from any lower structure on the way. Barriers have no measured values. The nearest checks against measurements follow, for r²SCAN+rVV10. The steepest slope of a uniform reversal's energy against its polarisation, on the route where it's least, against the coercive fields along c of (111) HfO2 films with Ce, Y or Zr: 7.7 times as large on 5 values (mark 50%). This missed our marks. Films switch by nuclei and moving walls."], "members": [{"member": "Hf0.5Zr0.5O2", "r²SCAN+rVV10": 58.7, "r²SCAN": 58.3, "PBEsol": 54.4, "LDA": 53.5, "HSE06": 53.8}, {"member": "HfO2", "r²SCAN+rVV10": 82.5, "r²SCAN": 79.0, "PBEsol": 75.8, "LDA": 76.8, "HSE06": 73.5}, {"member": "ZrO2", "r²SCAN+rVV10": 39.4, "r²SCAN": 38.3, "PBEsol": 37.6, "LDA": 36.5, "HSE06": 37.6}], "agreement": {"margin": 2.0, "all methods": {"on_each_member's_sign": {"agree": 3, "disagree": 0}, "on_each_pair's_order": {"agree": 3, "disagree": 0}}, "r²SCAN against r²SCAN+rVV10": {"on_each_member's_sign": {"agree": 3, "disagree": 0}, "on_each_pair's_order": {"agree": 3, "disagree": 0}, "mean_difference": -1.67, "mean_absolute_difference_as_percent_of_the_mean_size": 2.8, "mean_absolute_difference_in_changes_between_members_as_percent_of_their_mean_size": 7.2}, "PBEsol against r²SCAN+rVV10": {"on_each_member's_sign": {"agree": 3, "disagree": 0}, "on_each_pair's_order": {"agree": 3, "disagree": 0}, "mean_difference": -4.27, "mean_absolute_difference_as_percent_of_the_mean_size": 7.1, "mean_absolute_difference_in_changes_between_members_as_percent_of_their_mean_size": 11.4}, "LDA against r²SCAN+rVV10": {"on_each_member's_sign": {"agree": 3, "disagree": 0}, "on_each_pair's_order": {"agree": 3, "disagree": 0}, "mean_difference": -4.6, "mean_absolute_difference_as_percent_of_the_mean_size": 7.6, "mean_absolute_difference_in_changes_between_members_as_percent_of_their_mean_size": 6.5}, "HSE06 against r²SCAN+rVV10": {"on_each_member's_sign": {"agree": 3, "disagree": 0}, "on_each_pair's_order": {"agree": 3, "disagree": 0}, "mean_difference": -5.23, "mean_absolute_difference_as_percent_of_the_mean_size": 8.7, "mean_absolute_difference_in_changes_between_members_as_percent_of_their_mean_size": 16.7}}}, {"quantity": "the barrier to uniform reversal across the cation planes, in meV per formula unit", "methods_and_checks": ["DFT, from structures that the learned potential PET-MAD proposed. Each semilocal functional has its own relaxations, and any other method is a single point on those of r²SCAN+rVV10. A film is a bulk cell, strained from its own composition's stress-free polar phase. A barrier is its top over the starting state, so it leaves out the larger climb from any lower structure on the way. Barriers have no measured values. The nearest checks against measurements follow, for r²SCAN+rVV10. The steepest slope of a uniform reversal's energy against its polarisation, on the route where it's least, against the coercive fields along c of (111) HfO2 films with Ce, Y or Zr: 7.7 times as large on 5 values (mark 50%). This missed our marks. Films switch by nuclei and moving walls."], "members": [{"member": "Hf0.5Zr0.5O2", "r²SCAN+rVV10": 151.4, "r²SCAN": 164.9, "PBEsol": 154.6, "LDA": 152.3, "HSE06": 182.0}, {"member": "HfO2", "r²SCAN+rVV10": 169.6, "r²SCAN": 183.4, "PBEsol": 171.4, "LDA": 169.1, "HSE06": 197.6}, {"member": "ZrO2", "r²SCAN+rVV10": 133.5, "r²SCAN": 147.2, "PBEsol": 138.3, "LDA": 136.0, "HSE06": 167.2}], "agreement": {"margin": 2.0, "all methods": {"on_each_member's_sign": {"agree": 3, "disagree": 0}, "on_each_pair's_order": {"agree": 3, "disagree": 0}}, "r²SCAN against r²SCAN+rVV10": {"on_each_member's_sign": {"agree": 3, "disagree": 0}, "on_each_pair's_order": {"agree": 3, "disagree": 0}, "mean_difference": 13.7, "mean_absolute_difference_as_percent_of_the_mean_size": 9.0, "mean_absolute_difference_in_changes_between_members_as_percent_of_their_mean_size": 0.8}, "PBEsol against r²SCAN+rVV10": {"on_each_member's_sign": {"agree": 3, "disagree": 0}, "on_each_pair's_order": {"agree": 3, "disagree": 0}, "mean_difference": 3.27, "mean_absolute_difference_as_percent_of_the_mean_size": 2.2, "mean_absolute_difference_in_changes_between_members_as_percent_of_their_mean_size": 8.3}, "LDA against r²SCAN+rVV10": {"on_each_member's_sign": {"agree": 3, "disagree": 0}, "on_each_pair's_order": {"agree": 3, "disagree": 0}, "mean_difference": 0.967, "mean_absolute_difference_as_percent_of_the_mean_size": 0.9, "mean_absolute_difference_in_changes_between_members_as_percent_of_their_mean_size": 8.3}, "HSE06 against r²SCAN+rVV10": {"on_each_member's_sign": {"agree": 3, "disagree": 0}, "on_each_pair's_order": {"agree": 3, "disagree": 0}, "mean_difference": 30.8, "mean_absolute_difference_as_percent_of_the_mean_size": 20.3, "mean_absolute_difference_in_changes_between_members_as_percent_of_their_mean_size": 15.8}}}, {"quantity": "the barrier on the lowest free path found, in meV per formula unit", "methods_and_checks": ["DFT, from structures that the learned potential PET-MAD proposed. Each semilocal functional has its own relaxations, and any other method is a single point on those of r²SCAN+rVV10. A film is a bulk cell, strained from its own composition's stress-free polar phase. A barrier is its top over the starting state, so it leaves out the larger climb from any lower structure on the way. On a free path the rows of atoms needn't reverse in step, so its barrier depends on the cell's size. The main method is r²SCAN+rVV10. The other methods have only the saddle that is highest in the main one. Barriers have no measured values. The nearest checks against measurements follow, for r²SCAN+rVV10. The steepest slope of a uniform reversal's energy against its polarisation, on the route where it's least, against the coercive fields along c of (111) HfO2 films with Ce, Y or Zr: 7.7 times as large on 5 values (mark 50%). This missed our marks. Films switch by nuclei and moving walls."], "members": [{"member": "Hf0.5Zr0.5O2", "r²SCAN+rVV10": 56.7, "r²SCAN": 54.4, "PBEsol": 52.9, "LDA": 50.7}, {"member": "HfO2", "r²SCAN+rVV10": 55.3, "PBEsol": 51.7, "LDA": 54.8}, {"member": "ZrO2", "r²SCAN+rVV10": 35.6, "r²SCAN": 33.4, "PBEsol": 35.3, "LDA": 34.4, "HSE06": 32.0}]}, {"quantity": "the polarisation that reverses by the tetragonal structure, in μC/cm²", "methods_and_checks": ["DFT, from structures that the learned potential PET-MAD proposed. Each semilocal functional has its own relaxations, and any other method is a single point on those of r²SCAN+rVV10. A film is a bulk cell, strained from its own composition's stress-free polar phase. The nearest checks against measurements follow, for r²SCAN+rVV10. The polarisation by the tetragonal route, against spontaneous ones inferred from Y-doped HfO2 films: 12% off on 3 values (mark 20%). This met our marks. That polarisation, against √3 times the remanent one of (111) HfO2 films with Ce, Y or Zr: 2.1 times as large on 5 values (mark 20%); the changes are 46% off; 2 of 2 go the right way. This missed our marks. A remanent value counts only the part of a film that is polar and switches."], "members": [{"member": "Hf0.5Zr0.5O2", "r²SCAN+rVV10": 52.2, "r²SCAN": 49.7, "PBEsol": 52.8, "LDA": 55.4}, {"member": "HfO2", "r²SCAN+rVV10": 52.5, "r²SCAN": 50.2, "PBEsol": 52.9, "LDA": 55.6}, {"member": "ZrO2", "r²SCAN+rVV10": 51.7, "r²SCAN": 48.8, "PBEsol": 52.5, "LDA": 55.0}], "agreement": {"margin": 0.3, "all methods": {"on_each_member's_sign": {"agree": 3, "disagree": 0}, "on_each_pair's_order": {"agree": 1, "disagree": 0, "too_close_to_tell": 2}}, "r²SCAN against r²SCAN+rVV10": {"on_each_member's_sign": {"agree": 3, "disagree": 0}, "on_each_pair's_order": {"agree": 2, "disagree": 0, "too_close_to_tell": 1}, "mean_difference": -2.57, "mean_absolute_difference_as_percent_of_the_mean_size": 4.9, "mean_absolute_difference_in_changes_between_members_as_percent_of_their_mean_size": 75.0}, "PBEsol against r²SCAN+rVV10": {"on_each_member's_sign": {"agree": 3, "disagree": 0}, "on_each_pair's_order": {"agree": 1, "disagree": 0, "too_close_to_tell": 2}, "mean_difference": 0.6, "mean_absolute_difference_as_percent_of_the_mean_size": 1.2, "mean_absolute_difference_in_changes_between_members_as_percent_of_their_mean_size": 50.0}, "LDA against r²SCAN+rVV10": {"on_each_member's_sign": {"agree": 3, "disagree": 0}, "on_each_pair's_order": {"agree": 2, "disagree": 0, "too_close_to_tell": 1}, "mean_difference": 3.2, "mean_absolute_difference_as_percent_of_the_mean_size": 6.1, "mean_absolute_difference_in_changes_between_members_as_percent_of_their_mean_size": 25.0}}}, {"quantity": "the polarisation that reverses across the cation planes, in μC/cm²", "methods_and_checks": ["DFT, from structures that the learned potential PET-MAD proposed. Each semilocal functional has its own relaxations, and any other method is a single point on those of r²SCAN+rVV10. A film is a bulk cell, strained from its own composition's stress-free polar phase. The nearest checks against measurements follow, for r²SCAN+rVV10. The polarisation by the tetragonal route, against spontaneous ones inferred from Y-doped HfO2 films: 12% off on 3 values (mark 20%). This met our marks. That polarisation, against √3 times the remanent one of (111) HfO2 films with Ce, Y or Zr: 2.1 times as large on 5 values (mark 20%); the changes are 46% off; 2 of 2 go the right way. This missed our marks. A remanent value counts only the part of a film that is polar and switches."], "members": [{"member": "Hf0.5Zr0.5O2", "r²SCAN+rVV10": 69.0, "r²SCAN": 70.8, "PBEsol": 68.6, "LDA": 68.0}, {"member": "HfO2", "r²SCAN+rVV10": 69.6, "r²SCAN": 71.2, "PBEsol": 69.2, "LDA": 68.6}, {"member": "ZrO2", "r²SCAN+rVV10": 68.6, "r²SCAN": 70.9, "PBEsol": 68.3, "LDA": 67.6}], "agreement": {"margin": 0.3, "all methods": {"on_each_member's_sign": {"agree": 3, "disagree": 0}, "on_each_pair's_order": {"agree": 1, "disagree": 0, "too_close_to_tell": 2}}, "r²SCAN against r²SCAN+rVV10": {"on_each_member's_sign": {"agree": 3, "disagree": 0}, "on_each_pair's_order": {"agree": 1, "disagree": 0, "too_close_to_tell": 2}, "mean_difference": 1.9, "mean_absolute_difference_as_percent_of_the_mean_size": 2.8, "mean_absolute_difference_in_changes_between_members_as_percent_of_their_mean_size": 70.0}, "PBEsol against r²SCAN+rVV10": {"on_each_member's_sign": {"agree": 3, "disagree": 0}, "on_each_pair's_order": {"agree": 2, "disagree": 0, "too_close_to_tell": 1}, "mean_difference": -0.367, "mean_absolute_difference_as_percent_of_the_mean_size": 0.5, "mean_absolute_difference_in_changes_between_members_as_percent_of_their_mean_size": 10.0}, "LDA against r²SCAN+rVV10": {"on_each_member's_sign": {"agree": 3, "disagree": 0}, "on_each_pair's_order": {"agree": 3, "disagree": 0}, "mean_difference": -1.0, "mean_absolute_difference_as_percent_of_the_mean_size": 1.4, "mean_absolute_difference_in_changes_between_members_as_percent_of_their_mean_size": 0.0}}}]}